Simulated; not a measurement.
{"formula": "CH6MnN10", "space_group": "P2_1/c", "property": "magnetic ground state among collinear orders", "method": {"name": "r²SCAN+rVV10", "program": "dft", "known_error": "On insulators without a U in our tests, it told rightly whether a magnet has a net moment or is an antiferromagnet in 124 of 135, missed measured ordered moments by 0.4 μB on average, and gave an order to 9 of 22 that really have none. Its competing phases and elements may have used any of our builds. Put on one zero, their energies agreed within 0.13 meV per atom in nine of ten, but about one magnetic run in fifty ended in another state."}, "notes": ["The moments are spins alone, and a site's is that within a sphere whose radius is about 0.4 of its atom's shortest bond.", "r²SCAN makes azides too stable beside N₂. So an azide can seem stable though the real one would release energy by giving off N₂.", "Without a U, the gap in r²SCAN+rVV10 of a compound with moments on an open d shell can be several times too narrow."], "caution": "Some of these results are doubtful; see the notes after them.", "structure": {"cell": {"a": 8.789, "b": 7.275, "c": 12.279, "beta": 103.11}, "sites": [["Mn", "4e", 0.2286, 0.2438, 0.1775], ["C", "4e", 0.3045, 0.7146, 0.9491], ["N", "4e", 0.0205, 0.0894, 0.1918], ["N", "4e", 0.0266, 0.54, 0.2312], ["N", "4e", 0.0746, 0.0134, 0.655], ["N", "4e", 0.1626, 0.197, 0.0007], ["N", "4e", 0.1916, 0.7373, 0.5179], ["N", "4e", 0.23, 0.21, 0.9288], ["N", "4e", 0.2978, 0.2208, 0.857], ["N", "4e", 0.3673, 0.5049, 0.692], ["N", "4e", 0.4202, 0.0802, 0.6615], ["N", "4e", 0.4743, 0.543, 0.7651], ["H", "4e", 0.0975, 0.6687, 0.4706], ["H", "4e", 0.1495, 0.6491, 0.0522], ["H", "4e", 0.2454, 0.6532, 0.5835], ["H", "4e", 0.2476, 0.6243, 0.8815], ["H", "4e", 0.3424, 0.6595, 0.4152], ["H", "4e", 0.4041, 0.6459, 0.0019]], "relaxed_in": "r²SCAN+rVV10", "starting_structure": "a measured one from the Crystallography Open Database"}, "values": {"magnetic_order": "antiferromagnetic", "kind_of_order_is_decided_in_this_method": true, "net_moment_μB_per_formula_unit": 0.0, "site_moments_μB": {"Mn": [4.03, -4.03]}, "list_of_orders": [{"order": "the ground state's order (spins opposed in all of the Mn–Mn pairs at 5.97 Å, all at 5.99 Å, all at 6.17 Å and none at 6.32 Å)", "energy_meV_per_magnetic_atom": -68}, {"order": "spins opposed in all of the Mn–Mn pairs at 5.97 Å, none at 5.99 Å, all at 6.17 Å and all at 6.32 Å", "energy_meV_per_magnetic_atom": -48}, {"order": "spins opposed in none of the Mn–Mn pairs at 5.97 Å, all at 5.99 Å, all at 6.17 Å and none at 6.32 Å", "energy_meV_per_magnetic_atom": -45}, {"order": "spins opposed in all of the Mn–Mn pairs at 5.97 Å, all at 5.99 Å, none at 6.17 Å and all at 6.32 Å", "energy_meV_per_magnetic_atom": -45}, {"order": "parallel spins", "energy_meV_per_magnetic_atom": 0}]}, "ground_state": {"method": "r²SCAN+rVV10", "program": "dft", "energy_above_hull_meV_per_atom": 301}, "notes_on_the_results": {"notes": ["By their coarse meshes of k-points, the list's energies can be several meV off.", "Its volume ends 7% smaller than in the measured structure from which it began.", "Spins are opposed in all of the Mn–Mn pairs at 5.94 Å and in all at 5.98 Å. The spins form (001) layers 1.7 to 4.2 Å apart, two up and two down.", "This is the lowest state found from 11 collinear starts. The list's distances and energies, per Mn, are from rougher runs with fewer k-points, on the structure relaxed from parallel spins. With the two compared states relaxed and with the full k-points, this state lies 71 meV per Mn below parallel spins. The list leaves out further states, from −35 up."]}}